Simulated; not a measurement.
{"formula": "CsTl4Sb2", "space_group": "Cmmm", "property": "Mössbauer parameters", "of": {"nucleus": "121Sb"}, "method": {"name": "r²SCAN+rVV10", "program": "dft", "known_error": "In our tests its isomer shifts missed 16 measured ones by 0.5 mm/s on average, and its quadrupole couplings missed 83 measured ones of various elements, three of them Sb's, by 10% in the median."}, "notes": ["The parameters are for atoms at rest. Velocities are for the γ ray of 37.13 keV. The coupling is eQVzz, for the ground level's tabulated quadrupole moment Q of −543 mb (Stone, IAEA, INDC(NDS)-0833, 2021).", "The isomer shift is against InSb, from the density at the nucleus by a straight line that is fitted to the measured shifts of 16 sites. In our tests that line put InSb itself at +0.47 mm/s, and not at zero. How well it ranks similar crystals hasn't been tested.", "Spin–orbit coupling is left out, which can move the gradients at and beside Tl and Sb. In our tests it moved some heavy elements' by next to nothing, and Bi's in Bi₂Se₃ by over half."], "structure": {"cell": {"a": 5.138, "b": 18.565, "c": 5.111}, "sites": [["Cs", "2a", 0, 0, 0], ["Tl", "4i", 0, 0.3172, 0], ["Tl", "4j", 0, 0.1828, 0.5], ["Sb", "4j", 0, 0.4222, 0.5]], "relaxed_in": "r²SCAN+rVV10", "starting_structure": "a calculated one from the Alexandria database"}, "values": {"sites": {"Sb": {"isomer_shift_mm_per_s": -1.45, "quadrupole_coupling_mm_per_s": -10.7, "Vzz_1e21_V_per_m2": 24.4, "asymmetry": 0.17, "Vzz_axis": "along b (towards a neighbouring Sb)"}}}, "ground_state": {"method": "r²SCAN+rVV10", "program": "dft", "energy_above_hull_meV_per_atom": 29, "magnetic_order": "none"}, "notes_on_the_results": {"notes": ["By Löwdin's projections, Sb's valence shell holds 1.62 s and 3.32 p electrons, of which the p orbital along the axis of Vzz holds 0.94 electrons, and the two across it 1.19 each on average. These counts move charge from anions to cations, so they compare only between sites with like neighbours, and to about 0.03 electron. In our tests such counts followed large changes of a gradient, but not always those of about 10%. In a few test crystals an s electron was worth about −19 mm/s of shift, and a p electron +1."]}, "run_times": {"this_property": ["r²SCAN+rVV10 single point with electric field gradients, 2 runs (7 atoms): 11 s (800 k-points) and 29 s (1,728 k-points) on 16 vCPUs (Intel Xeon).", "r²SCAN+rVV10 single point (7 atoms, 384 k-points): 43 s on 4 vCPUs (Intel Xeon).", "Together these used 14 vCPU-minutes."]}}